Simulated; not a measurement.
{"series": "Exchange of hydroxide, oxide or water for C₄H₆O₆, to give M(V) with 1 × L-tartrate, at a net charge of 0", "what_changes": "the element M", "about": "These values are gathered from the members' own records, and the series may have further members that aren't given here. A pair of members is compared in the methods that have both. The methods disagree on it if two put it in opposite orders, each by more than any stated margin, and it's otherwise too close to tell if one is within that margin. Signs are counted likewise. A percentage is null where the mean size is within the margin. Agreement between methods doesn't show that they're right.", "quantities": [{"quantity": "log₁₀ K of exchange, with 12 outer waters", "methods_and_checks": ["Single points in def2-TZVPD and SMD water, with any CCSD(T) in a local approximation (DLPNO) and near its basis limit, on B3LYP-D4's structures and vibrations of the lowest forms that a learned potential proposed, at 25 °C. Any CCSD(T) has ωB97M-V's outer waters. All methods share their arrangements, which scatter by about 6 kJ/mol a solute, so small differences between members may be chance. We found too few measured constants of this sort to check it. As a rough guide, this is the check of our binding constants. Against 553 binding constants that were measured, or follow from measured constants, ωB97M-V's values with 12 outer waters were 2.5 powers of ten off on average (50% of their mean size), with a mean error of +1.8.", {"for": ["V", "Nb", "Ta"], "about": "The local approximation can err more for a metal's oxo ions than for other species. On seven such reactions it was within 0.04 eV of canonical CCSD(T) for four, and off by 1.0, 2.2 and 2.3 powers of ten for the rest, the last being for HMnO₄'s pKa with no outer waters, which it puts at −2.0 against the canonical −4.3 (about 50% off)."}], "members": [{"member": "V", "note": "[VO(OH)₃] + C₄H₆O₆ ⇌ [VO(C₄H₄O₆)(OH)(H₂O)₂]. Its record lists a doubt.", "ωB97M-V": 3.0, "PBE0-D3(BJ)": 1.2, "r²SCAN-D4": 2.3, "CCSD(T)": 5.6}, {"member": "Nb", "note": "[NbO(OH)₃(H₂O)₂] + C₄H₆O₆ ⇌ [Nb(C₄H₄O₆)(OH)₃(H₂O)] + 2 H₂O.", "ωB97M-V": 6.2, "PBE0-D3(BJ)": 7.7, "r²SCAN-D4": 7.0}, {"member": "Mo", "note": "[MoO(OH)₃(H₂O)] + C₄H₆O₆ ⇌ [MoO(C₄H₄O₆)(OH)(H₂O)₂] + H₂O.", "ωB97M-V": 5.1, "PBE0-D3(BJ)": 4.6, "r²SCAN-D4": 4.7}, {"member": "Ta", "note": "[TaO(OH)₃(H₂O)₂] + C₄H₆O₆ ⇌ [Ta(C₄H₄O₆)(OH)₃(H₂O)] + 2 H₂O.", "ωB97M-V": 6.4, "PBE0-D3(BJ)": 7.8, "r²SCAN-D4": 6.4}, {"member": "W", "note": "[WO(OH)₃(H₂O)₂] + C₄H₆O₆ ⇌ [WO(C₄H₄O₆)(OH)(H₂O)] + 3 H₂O.", "PBE0-D3(BJ)": 6.8, "r²SCAN-D4": 4.2}]}, {"quantity": "log₁₀ K of exchange, with no outer waters", "methods_and_checks": ["Single points in def2-TZVPD and SMD water, with any CCSD(T) in a local approximation (DLPNO) and near its basis limit, on B3LYP-D4's structures and vibrations of the lowest forms that a learned potential proposed, at 25 °C. Each species' form was chosen by ωB97M-V, allowing for outer waters, and so needn't be its lowest without them, or in another method. We found too few measured constants of this sort to check it. As a rough guide, this is the check of our binding constants. Against 553 binding constants that were measured, or follow from measured constants, ωB97M-V's values with no outer waters were 9.3 powers of ten off on average (185% of their mean size), with a mean error of +9.3.", {"for": ["V", "Nb", "Ta"], "about": "The local approximation can err more for a metal's oxo ions than for other species. On seven such reactions it was within 0.04 eV of canonical CCSD(T) for four, and off by 1.0, 2.2 and 2.3 powers of ten for the rest, the last being for HMnO₄'s pKa with no outer waters, which it puts at −2.0 against the canonical −4.3 (about 50% off)."}], "members": [{"member": "V", "note": "[VO(OH)₃] + C₄H₆O₆ ⇌ [VO(C₄H₄O₆)(OH)(H₂O)₂]. Its record lists a doubt.", "ωB97M-V": -2.2, "PBE0-D3(BJ)": -2.6, "r²SCAN-D4": 0.0, "LC-ωPBE-D3(BJ)": -2.8, "CCSD(T)": 0.4}, {"member": "Nb", "note": "[NbO(OH)₃(H₂O)₂] + C₄H₆O₆ ⇌ [Nb(C₄H₄O₆)(OH)₃(H₂O)] + 2 H₂O.", "ωB97M-V": 6.5, "PBE0-D3(BJ)": 7.7, "r²SCAN-D4": 8.0, "LC-ωPBE-D3(BJ)": 7.5}, {"member": "Mo", "note": "[MoO(OH)₃(H₂O)] + C₄H₆O₆ ⇌ [MoO(C₄H₄O₆)(OH)(H₂O)₂] + H₂O.", "ωB97M-V": 4.0, "PBE0-D3(BJ)": 3.7, "r²SCAN-D4": 4.1, "LC-ωPBE-D3(BJ)": 4.1}, {"member": "Ta", "note": "[TaO(OH)₃(H₂O)₂] + C₄H₆O₆ ⇌ [Ta(C₄H₄O₆)(OH)₃(H₂O)] + 2 H₂O.", "ωB97M-V": 12.5, "PBE0-D3(BJ)": 12.9, "r²SCAN-D4": 12.5, "LC-ωPBE-D3(BJ)": 13.6}, {"member": "W", "note": "[WO(OH)₃(H₂O)₂] + C₄H₆O₆ ⇌ [WO(C₄H₄O₆)(OH)(H₂O)] + 3 H₂O.", "ωB97M-V": 5.4, "PBE0-D3(BJ)": 6.9, "r²SCAN-D4": 5.4, "LC-ωPBE-D3(BJ)": 6.8}]}, {"quantity": "the product's shortest bond from the centre to that ligand, in Å", "methods_and_checks": ["B3LYP-D4 in C-PCM water, with no outer waters. Each species' form was chosen by ωB97M-V, allowing for outer waters, and so needn't be its lowest without them, or in another method."], "members": [{"member": "V", "note": "In [VO(C₄H₄O₆)(OH)(H₂O)₂].", "B3LYP-D4": 1.806}, {"member": "Nb", "note": "In [Nb(C₄H₄O₆)(OH)₃(H₂O)].", "B3LYP-D4": 1.944}, {"member": "Mo", "note": "In [MoO(C₄H₄O₆)(OH)(H₂O)₂].", "B3LYP-D4": 1.976}, {"member": "Ta", "note": "In [Ta(C₄H₄O₆)(OH)₃(H₂O)].", "B3LYP-D4": 1.961}, {"member": "W", "note": "In [WO(C₄H₄O₆)(OH)(H₂O)].", "B3LYP-D4": 1.949}]}]}